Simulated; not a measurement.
{"formula": "Ga3AlN4", "space_group": "Pm", "property": "spin–orbit splittings at the band edges", "method": {"name": "r²SCAN with spin–orbit coupling", "program": "dft", "known_error": "In our tests on 11 semiconductors with no atom heavier than tellurium, r²SCAN's split-off energies were typically 5% under the measured ones (in Carrier and Wei, arXiv:cond-mat/0403409), while its gaps are usually too narrow, and its spin splittings have had only one test against measurement (Sakano et al., arXiv:1205.3005)."}, "notes": ["The bands, and so the gap, were made self-consistent with spin–orbit coupling, with no atom moved.", "The remaining notes are on the crystal's structure and ground state.", "The gap in r²SCAN is typically 20 to 30% too narrow, by our tests."], "values": {"r²SCAN_gap_without_the_coupling_eV": 2.89, "r²SCAN_gap_with_the_coupling_eV": 2.89, "valence_top_at": "Γ", "conduction_bottom_at": "Γ", "valence_spin_splitting_meV": 0, "valence_spin_splitting_coefficient_α_eV_Å": "under 0.05", "conduction_spin_splitting_meV": 0, "conduction_spin_splitting_coefficient_α_eV_Å": "under 0.05"}, "measured": ["Measured on Al0.25Ga0.75N (alloy, amorphous): optical gap 4.1 eV (film, from transmission cutoff near 300 nm, UV-visible transmission).", "Measured on Al0.25Ga0.75N (alloy): optical gap 4.2 eV (film, nanostructure, 10 K, approximate absorption edge, waveguide layer in GaN quantum dot heterostructure, photoluminescence excitation)."], "structure": {"cell": {"a": 5.139, "b": 3.163, "c": 5.477, "beta": 90.04}, "sites": [["Ga", "1a", 0, 0, 0], ["Ga", "1a", 0.4993, 0, 0.6653], ["Ga", "1b", 0.0001, 0.5, 0.4964], ["Al", "1b", 0.4987, 0.5, 0.1642], ["N", "1a", 0.3819, 0, 0.0055], ["N", "1a", 0.879, 0, 0.6653], ["N", "1b", 0.3798, 0.5, 0.4909], ["N", "1b", 0.8675, 0.5, 0.1642]], "relaxed_in": "r²SCAN", "starting_structure": "a calculated one from the Materials Project"}, "ground_state": {"method": "r²SCAN", "program": "dft", "energy_above_hull_meV_per_atom": 4, "magnetic_order": "none"}, "notes_on_the_results": {"notes": ["Without the coupling, the valence edge at Γ has three levels within 88 meV. With it, the second pair of levels there lies 34 meV lower than the first, and the third 89 meV lower. The closest fit to one threefold level has a split-off energy of 14 meV. That doesn't count as a value, since unrelated levels can fit so small an energy by chance.", "Without the coupling, the conduction edge isn't a threefold level that lies clear of the other bands, so it gets no split-off energy.", "Spins at the valence edge: the band's two branches lie within 1 meV of each other. Near Γ they have no splitting that is linear in k, or one with a coefficient under 0.05 eV Å.", "Spins at the conduction edge: the band's two branches lie within 1 meV of each other. Near Γ they have no splitting that is linear in k, or one with a coefficient under 0.05 eV Å.", "The remaining notes are on the crystal's structure and ground state.", "An estimate puts this formula's other structure higher. It rests on a stored DFT result in the DFT code's r²SCAN."]}, "run_times": {"this_property": ["r²SCAN+SOC single point with band energies (8 atoms, 90 k-points, with a search for the band edges): 39 s on 16 vCPUs (AMD EPYC)."]}}